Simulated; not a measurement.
{"title": "Selective deposition: H₂ [hydrogen] on what Mo(NtBu)₂(NMe₂)₂ [bis(tert-butylimido)bis(dimethylamido)molybdenum] leaves on a disordered RuO₂ layer on Ru(0001), with 3.8 OH per nm² (a model of ruthenium's native oxide)", "notation": "A star marks what is bound to the surface. NtBu is tert-butylimido and NMe₂ is dimethylamido. Where an atom is called the face's, it may be the fragment's.", "series": [{"series": "Selective deposition: H₂ [hydrogen] on what Mo(NtBu)₂(NMe₂)₂ [bis(tert-butylimido)bis(dimethylamido)molybdenum] leaves on each surface", "what_changes": "the surface"}, {"series": "Selective deposition: H₂ [hydrogen] on what each precursor leaves on a disordered RuO₂ layer on Ru(0001), with 3.8 OH per nm² (a model of ruthenium's native oxide)", "what_changes": "the precursor"}, {"series": "Selective deposition: each co-reactant on what Mo(NtBu)₂(NMe₂)₂ [bis(tert-butylimido)bis(dimethylamido)molybdenum] leaves on a disordered RuO₂ layer on Ru(0001), with 3.8 OH per nm² (a model of ruthenium's native oxide)", "what_changes": "the co-reactant"}], "method": {"slab": "The slab has 3 atomic layers of the metal, of which the lowest is held at the bulk's places, under 16 formula units of RuO₂ that a learned potential cooled from 1400 K. r²SCAN+rVV10 chose the places of three split water molecules, and then relaxed shaken forms and the potential's annealed ones, until 60 further shakes gained under 0.02 eV. It carries the product of the fastest first reaction that was found, O–H* + Mo(NtBu)₂(NMe₂)₂ → O–Mo(NtBu)₂(NMe₂)* + HNMe₂. For this record DFT relaxed all but the 25 held atoms of the slab's 169 (MoRu₉₁C₁₀H₂₉N₃O₃₅), in a periodic cell of 13.49 by 13.49 Å at 120° (1.57 nm²) that is 30 Å high.", "dft": "Plane-wave PAW DFT, with a cutoff of 540 eV (around which the plane waves fade out), the single k-point (0.25, 0.25), Gaussian smearing of 0.2 eV and a dipole correction. Each gas is one molecule in a box, at the same cutoff. Structures were converged on r²SCAN+rVV10's own forces, to 0.03 eV/Å unless a doubt says otherwise, by our optimiser, in which a learned potential only chooses the next point. Each energy is then a single point with a search for lower electronic states, magnetic ones included. The values in optB88-vdW, rev-vdW-DF2 and RPBE are such single points on r²SCAN+rVV10's structures, and not those methods' own minima or saddles. RPBE has no dispersion term, so can put a state that dispersion binds, as it does a large adsorbed molecule, far too high.", "search_for_poses": "The bound state is the lowest unreacted one that the searches for reactions met, so only places near the reacting sites were tried.", "search_for_reactions": "The sorts of reaction were chosen by rule, from the molecule's groups and the face's sites. Each was searched with the potential PET-MAD (PET-MAD-S 1.6, learned from r²SCAN without spin), with D3(BJ) added, from many docked starts at a few sites of each kind, by climbing from half-made bonds and by driving them. DFT followed the likeliest paths of the likeliest sorts, going by their tops and by how firmly their products are held. A product is its own path's, and a lower one may lie at another site. A saddle has a negative curvature in DFT, and was followed down on both sides. No barrier was searched for between the gas, the bound state and a path's own start. A lower path, or another reaction altogether, may exist.", "warnings": "The optimiser's points go through the program's interface for dynamics, which can warn of a trajectory's energy whenever the search jumps to an unrelated structure. A real change of electronic state at a given structure shows against its single point, and is then listed as a doubt.", "states": "All of these are r²SCAN+rVV10's, unless a key names another method. An atom's number is its place in the cell, and a bonded neighbour is any atom within about 1.3 times the sum of the covalent radii, which at a saddle can be a mere contact. Energies count from the surface before the step, with any arriving gas far away. An imaginary wavenumber is from DFT's curvature along a direction that the optimiser's model gave, so its size is a lower limit. Atoms' moments are Hirshfeld's. Where a molecule has no bound empty level, its LUMO is a state of its box. A d band's centre is taken from 10 eV below the Fermi level to 5 eV above. The dipole is the whole cell's, and is positive where its positive end is on top. Lists of vibrations hold the other atoms still, and so can give a smaller imaginary one. Positions are those of the molecule and the atoms that hold it, with the vacuum along +z."}, "known_errors": ["This method's transition states missed our check against measurements: r²SCAN+rVV10 put 18 of 19, mostly of small molecules on silicon and metals, lower against the gas than experiments do, and was off by 0.38 eV on average (76% of their mean size, or 3.7 decades in a rate at 250 °C), and rev-vdW-DF2 by 0.30 eV (59%). A second check judged r²SCAN+rVV10's mean errors by pass marks that we fixed beforehand. Its measurements are mostly of small molecules, and its desorptions mostly of weakly bound ones, near 200 K. The 55 free-energy barriers to desorption from metals were 22% off, mostly too high, which passes, but is no better than guessing one value for all (rev-vdW-DF2 was 30% off, mostly too low, and misses). Without Au and Ag r²SCAN+rVV10's error is 32%, which would miss. The 31 on bare oxides and graphite were 18% off, which passes (rev-vdW-DF2 was 29% off, and misses). The 20 prefactors of desorption were 1.5 decades off, mostly too high, which only just passes, but is no better than guessing one value for all. The 16 free-energy barriers to a first reaction on metals were 26% off, mostly too low, which misses (rev-vdW-DF2 was 26% off, mostly too low, and misses). The 14 free-energy barriers to a layer's decomposition on metals were 51% off, mostly too high, which misses, and is no better than guessing one value for all (rev-vdW-DF2 was 50% off, and misses). The worst was four times too high, in a perfect layer that left its fragments no free site, and 3 more layers gave no value. The 10 chances that a precursor reacts at a collision were 4.2 decades off, too high in 8, which misses, and is no better than guessing one value for all (rev-vdW-DF2 was 4.0 decades off, too high in 8, and misses). About half of those references are our estimates from the dose that saturates a face, whereas the calculation is for its best site. The 12 chances that H₂ or CH₄ reacts at a collision with a metal were 1.6 decades off, too high in 12, which passes (rev-vdW-DF2 was 1.0 decades off, too high in 10, and passes). The 43 full layers' densities were 27% off, which misses. On metals the outcome was right for 42 of 43 molecules that react on heating, and 18 of 27 that leave whole, which misses. Another 5 of its slowest cases hadn't ended. No rate was checked for a precursor of Mo, Ru or Hf, on a native oxide, or for any precursor on a layer.", "In r²SCAN+rVV10, 39 bound states moved by 0.02 eV on average (1% of the binding), and by 0.2 eV at most. The tops of 34 fastest reactions moved by 0.11 eV (11% of the barrier): four were lower by 0.1 to 0.5 eV, and three were higher, the worst by 0.8 and 1.2 eV. Once a slower reaction's top fell by 0.5 eV, which made it the fastest. Both searches share their potentials and their rules for sites, so they can miss the same path.", "Outside the rates, energies are electronic ones, extrapolated to no smearing, with no zero-point, thermal or entropy terms and no spin–orbit coupling. They hold for this slab and coverage, and the slab's size wasn't varied for this case.", "The face is one ideal slab, without steps, defects or impurities other than any that its description names, and it carries one such molecule in each cell.", "These are calculated steps on ideal slabs, and no forecast of whether or where a film grows, even where the methods agree. A rule that we built on such steps called 22 of 50 published cases of selective deposition rightly (44%), where always saying “no selectivity” gets 25."], "doubts": ["The fragment is taken as given. By r²SCAN+rVV10 at 250 °C and 10 Pa it forms at 10^4.1 s⁻¹ for each site. That first reaction has doubts of its own."], "binding": {"reference": "The binding counts from another form of the surface, 0.09 eV below the prepared one in r²SCAN+rVV10, which was met in this search, so that the surface's own rearrangement isn't taken for binding. “The surface alone” below is that form, whose levels and dipole can differ from the prepared one's.", "value": {"quantity": "adsorption energy, which is negative where it binds. With its sign turned it's the barrier to desorption, if none lies in the way of adsorption", "eV": {"r²SCAN+rVV10": -0.05, "optB88-vdW": -0.06, "rev-vdW-DF2": -0.04, "RPBE": 0.06}, "agreement": "The slab's 3 methods with dispersion agree on the sign, and span 0.02 eV, about a value near zero. RPBE, without dispersion, has the opposite sign to r²SCAN+rVV10."}, "held_by": "no bond or hydrogen bond, going by distances", "shortest_distances_Å": {"its H to the face's Mo": 3.57}, "states": {"the surface alone": {"bonded_neighbours_Å": {"Mo132": "N137 1.75, N151 1.87, N162 2.06, O111 1.89", "N137": "C134 1.45, Mo132 1.75"}, "bader_charges_e": {"Mo132": 2.15, "N137": -1.14}, "moments_muB": {"cell": -5.25, "Mo132": -0.02, "N137": -0.01}, "work_function_eV": 4.43, "d_band_centres_from_the_fermi_level_eV": {"Mo132": -0.49}, "cell's_moment_by_method_muB": {"r²SCAN+rVV10": 5.3, "rev-vdW-DF2": 1.0, "optB88-vdW": 1.2, "RPBE": 1.6}, "dipole_e_Å": 0.73}, "the free molecule": {"bonded_neighbours_Å": {"H170": "H171 0.74", "H171": "H170 0.74"}, "bader_charges_e": {"H170": 0.0, "H171": 0.0}, "homo_lumo_gap_eV": {"r²SCAN+rVV10": 10.91}}, "the bound molecule": {"bonded_neighbours_Å": {"Mo132": "N137 1.75, N151 1.88, N162 2.06, O111 1.89", "N137": "C134 1.45, Mo132 1.75", "H170": "H171 0.74", "H171": "H170 0.74"}, "bader_charges_e": {"Mo132": 2.15, "N137": -1.13, "H170": -0.01, "H171": 0.01, "sum over the atoms from the gas": 0.0}, "moments_muB": {"cell": -5.28, "Mo132": -0.02, "N137": -0.01, "H170": 0.0, "H171": 0.0}, "work_function_eV": 4.44, "dipole_e_Å": 0.72}}, "vibrations": {"method": "r²SCAN+rVV10, harmonic, with imaginary wavenumbers written as negative", "moving_atoms": "H2", "zero_point_energy_less_the_reactants_eV": 0.05, "wavenumbers_per_cm": [4379, 267, 220, 151, 133, 96]}, "positions_Å": "O111 10.45 0.90 14.17; Mo132 10.59 1.34 16.00; C134 10.23 -1.47 17.35; N137 10.38 -0.07 17.01; N151 9.37 2.76 16.12; N162 12.44 2.23 16.18; H170 11.94 1.42 20.02; H171 11.61 1.11 19.42"}, "notes_on_the_binding": ["In optB88-vdW the atoms' moments differ much from r²SCAN+rVV10's in the surface alone and the bound molecule.", "In rev-vdW-DF2 the atoms' moments differ much from r²SCAN+rVV10's in the surface alone and the bound molecule.", "In RPBE the atoms' moments differ much from r²SCAN+rVV10's in the surface alone and the bound molecule."], "reactions": [{"sort": "transfer of its hydrogen to the fragment's NMe₂", "equation": "Mo(NtBu)₂(NMe₂)* + H₂ → MoH(NtBu)₂* + HNMe₂", "reacting_bonds": {"where_the_path's_search_began": "at the grafted Mo, with the molecule's hydrogen going straight to the NMe₂", "bonds_to_form": ["H171–N162", "Mo132–H170"], "bonds_to_break": ["H170–H171"], "bonds_free_to_break_or_stay": ["Ru118–N162", "Mo132–N162"]}, "outcome": "One saddle was found on the path.", "reference": "Its energies count from another form of the surface, 0.07 eV below the prepared one in r²SCAN+rVV10, unlike the binding's. A barrier from the bound molecule, and the rates, take each state from its own form of the surface, and the plain difference of the two states' energies is 0.02 eV larger.", "values": [{"quantity": "barrier, from the bound molecule to the highest saddle", "eV": {"r²SCAN+rVV10": 1.36, "optB88-vdW": 1.39, "rev-vdW-DF2": 1.35, "RPBE": 1.6}, "agreement": "The slab's 3 methods with dispersion span 0.04 eV, or 3% of r²SCAN+rVV10's value."}, {"quantity": "energy of the highest saddle, from the reactants apart", "eV": {"r²SCAN+rVV10": 1.31, "optB88-vdW": 1.32, "rev-vdW-DF2": 1.31, "RPBE": 1.66}, "agreement": "The slab's 3 methods with dispersion agree on the sign, and span 0.01 eV, or 1% of r²SCAN+rVV10's value. RPBE, without dispersion, has the same sign as r²SCAN+rVV10."}, {"quantity": "reaction energy with all the products on the surface, from the reactants apart", "eV": {"r²SCAN+rVV10": 0.31, "optB88-vdW": 0.33, "rev-vdW-DF2": 0.38, "RPBE": 0.68}, "agreement": "The slab's 3 methods with dispersion agree on the sign, and span 0.07 eV, or 23% of r²SCAN+rVV10's value. RPBE, without dispersion, has the same sign as r²SCAN+rVV10."}, {"quantity": "reaction energy with the by-product in the gas, from the reactants apart", "eV": {"r²SCAN+rVV10": 1.67, "optB88-vdW": 1.67, "rev-vdW-DF2": 1.57, "RPBE": 0.53}, "agreement": "The slab's 3 methods with dispersion agree on the sign, and span 0.10 eV, or 6% of r²SCAN+rVV10's value. RPBE, without dispersion, has the same sign as r²SCAN+rVV10."}, {"quantity": "desorption energy of the by-product, which includes the surface's relaxation afterwards, with no barrier searched for", "eV": {"r²SCAN+rVV10": 1.37, "optB88-vdW": 1.34, "rev-vdW-DF2": 1.19, "RPBE": -0.15}, "agreement": "The slab's 3 methods with dispersion agree on the sign, and span 0.18 eV, or 13% of r²SCAN+rVV10's value. RPBE, without dispersion, has the opposite sign to r²SCAN+rVV10."}], "notes": ["The search met a form of the surface 0.07 eV below the one that it began from, and energies count from the lower. A state that doesn't share that form may be too high by about as much.", "In optB88-vdW the atoms' moments differ much from r²SCAN+rVV10's in the surface before the step, the path's start, the saddle, the path's end and the surface after the step.", "In rev-vdW-DF2 the atoms' moments differ much from r²SCAN+rVV10's in the surface before the step, the path's start, the saddle, the path's end and the surface after the step.", "In RPBE the atoms' moments differ much from r²SCAN+rVV10's in the surface before the step, the path's start, the saddle, the path's end and the surface after the step."], "states": [{"state": "the path's start", "is": "a minimum", "energy_eV": -0.05, "lengths_Å": {"H171–N162": 3.87, "Mo132–H170": 3.63, "H170–H171": 0.74, "Ru118–N162": 2.12, "Mo132–N162": 2.06}, "bonded_neighbours_Å": {"Ru118": "O130 1.86, O110 1.86, O111 2.06, O113 2.11, O77 2.12, N162 2.12", "Mo132": "N137 1.75, N151 1.87, N162 2.06, O111 1.89", "N162": "C161 1.47, C163 1.47, Mo132 2.06, Ru118 2.12", "H170": "H171 0.74", "H171": "H170 0.74"}, "bader_charges_e": {"Ru118": 1.63, "Mo132": 2.14, "N162": -1.11, "H170": 0.01, "H171": -0.01, "sum over the atoms from the gas": 0.0}, "moments_muB": {"cell": -5.19, "Ru118": 0.27, "Mo132": -0.02, "N162": -0.01, "H170": 0.0, "H171": 0.0}, "work_function_eV": 4.42, "dipole_e_Å": 0.74}, {"state": "the saddle", "is": "a saddle", "energy_eV": 1.31, "lengths_Å": {"H171–N162": 1.46, "Mo132–H170": 1.92, "H170–H171": 0.95, "Ru118–N162": 2.11, "Mo132–N162": 2.5}, "angles_deg": {"H170–H171–N162": 167, "Ru118–N162–H171": 124, "Mo132–N162–H171": 49, "H171–H170–Mo132": 75, "N162–Mo132–H170": 64}, "imaginary_wavenumber_per_cm": 1007, "bonded_neighbours_Å": {"Ru118": "O110 1.84, O130 1.86, O111 2.05, O113 2.08, O77 2.12, N162 2.11", "Mo132": "N137 1.73, N151 1.88, N162 2.50, O111 1.90, H171 1.90, H170 1.92", "N162": "C161 1.47, C163 1.48, Ru118 2.11, Mo132 2.50", "H170": "H171 0.95, Mo132 1.92", "H171": "H170 0.95, Mo132 1.90"}, "bader_charges_e": {"Ru118": 1.72, "Mo132": 2.1, "N162": -1.09, "H170": -0.28, "H171": 0.22}, "moments_muB": {"cell": -4.86, "Ru118": 0.29, "Mo132": -0.04, "N162": -0.01, "H170": 0.0, "H171": 0.0}, "work_function_eV": 4.24, "dipole_e_Å": 0.9}, {"state": "the path's end", "is": "a minimum", "energy_eV": 0.31, "lengths_Å": {"H171–N162": 1.03, "Mo132–H170": 1.74, "H170–H171": 1.63, "Ru118–N162": 2.16, "Mo132–N162": 3.15}, "bonded_neighbours_Å": {"Ru118": "O130 1.85, O110 1.86, O113 2.07, O111 2.09, O77 2.13, N162 2.16", "Mo132": "N137 1.73, N151 1.87, H170 1.74, O111 1.88", "N162": "H171 1.03, C161 1.47, C163 1.48, Ru118 2.16", "H170": "Mo132 1.74", "H171": "N162 1.03"}, "bader_charges_e": {"Ru118": 1.67, "Mo132": 2.08, "N162": -1.04, "H170": -0.39, "H171": 0.39}, "moments_muB": {"cell": -4.97, "Ru118": 0.43, "Mo132": -0.05, "N162": -0.01, "H170": 0.0, "H171": 0.0}, "work_function_eV": 4.36, "dipole_e_Å": 0.79}, {"state": "the surface after the step", "is": "a minimum", "lengths_Å": {"Mo132–H170": 1.72}, "bonded_neighbours_Å": {"Ru118": "O130 1.84, O110 1.84, O113 2.05, O111 2.07, O77 2.16", "Mo132": "H170 1.72, N137 1.74, N151 1.88, O111 1.89", "H170": "Mo132 1.72"}, "bader_charges_e": {"Ru118": 1.57, "Mo132": 2.03, "H170": -0.34}, "moments_muB": {"cell": -4.32, "Ru118": 1.29, "Mo132": -0.01, "H170": 0.0}, "work_function_eV": 4.98, "cell's_moment_by_method_muB": {"r²SCAN+rVV10": 4.3, "rev-vdW-DF2": 0.9, "optB88-vdW": 1.1, "RPBE": 1.3}, "dipole_e_Å": 0.26}, {"state": "the leaving gas", "is": "a molecule of C₂H₇N", "lengths_Å": {"H171–N162": 1.01}, "bonded_neighbours_Å": {"N162": "H171 1.01, C161 1.45, C163 1.45", "H171": "N162 1.01"}, "bader_charges_e": {"N162": -1.03, "H171": 0.34}, "homo_lumo_gap_eV": {"r²SCAN+rVV10": 5.15}}], "vibrations_at_its_top": {"method": "r²SCAN+rVV10, harmonic, with imaginary wavenumbers written as negative", "moving_atoms": "C2H8N", "zero_point_energy_less_the_reactants_eV": 0.11, "wavenumbers_per_cm": [3140, 3118, 3066, 3065, 2991, 2985, 1945, 1809, 1497, 1478, 1470, 1459, 1438, 1414, 1247, 1223, 1157, 1141, 1108, 1071, 1028, 895, 488, 467, 347, 295, 274, 256, 231, 197, 167, 88, -1002]}, "positions_Å": {"the saddle": "O77 12.01 1.20 12.12; O110 13.71 3.02 13.95; O111 10.47 0.91 14.22; O113 10.93 3.52 13.75; Ru118 12.23 1.94 14.09; O130 13.03 0.27 14.24; Mo132 10.23 1.15 16.09; N137 9.21 -0.13 16.66; N151 9.31 2.79 16.13; C161 12.35 3.78 16.47; N162 12.42 2.35 16.16; C163 13.70 1.79 16.64; H164 13.19 4.31 16.01; H165 11.43 4.21 16.09; H166 12.40 3.93 17.56; H167 14.53 2.25 16.09; H168 13.72 0.72 16.46; H169 13.82 2.00 17.71; H170 11.20 1.04 17.74; H171 11.69 1.65 17.20", "the surface after the step": "O77 11.89 1.11 12.09; O110 13.70 3.13 14.13; O111 10.52 0.90 14.23; O113 10.98 3.54 13.67; Ru118 12.27 1.99 14.03; O130 13.18 0.41 14.23; Mo132 10.61 1.34 16.07; N137 10.20 0.00 17.09; N151 9.47 2.83 16.10; H170 12.08 1.93 16.74"}}, {"sort": "transfer of its hydrogen to the fragment's NtBu", "equation": "Mo(NtBu)₂(NMe₂)* + H₂ → MoH(NtBu)(NHtBu)(NMe₂)*", "reacting_bonds": {"where_the_path's_search_began": "at the grafted Mo, with the molecule's hydrogen going straight to the NtBu", "bonds_to_form": ["H171–N137", "Mo132–H170"], "bonds_to_break": ["H170–H171"]}, "outcome": "One saddle was found on the path.", "reference": "Its energies count from another form of the surface, 0.09 eV below the prepared one in r²SCAN+rVV10.", "values": [{"quantity": "barrier, from the bound molecule to the highest saddle", "eV": {"r²SCAN+rVV10": 1.28, "optB88-vdW": 1.4, "rev-vdW-DF2": 1.33, "RPBE": 1.68}, "agreement": "The slab's 3 methods with dispersion span 0.12 eV, or 9% of r²SCAN+rVV10's value."}, {"quantity": "energy of the highest saddle, from the reactants apart", "eV": {"r²SCAN+rVV10": 1.23, "optB88-vdW": 1.33, "rev-vdW-DF2": 1.29, "RPBE": 1.74}, "agreement": "The slab's 3 methods with dispersion agree on the sign, and span 0.10 eV, or 8% of r²SCAN+rVV10's value. RPBE, without dispersion, has the same sign as r²SCAN+rVV10."}, {"quantity": "reaction energy with all the products on the surface, from the reactants apart", "eV": {"r²SCAN+rVV10": 0.1, "optB88-vdW": 0.22, "rev-vdW-DF2": 0.23, "RPBE": 1.01}, "agreement": "The slab's 3 methods with dispersion agree on the sign, and span 0.13 eV, about a value near zero. RPBE, without dispersion, has the same sign as r²SCAN+rVV10."}], "notes": ["The search met a form of the surface 0.09 eV below the one that it began from, and energies count from the lower. A state that doesn't share that form may be too high by about as much.", "In optB88-vdW the atoms' moments differ much from r²SCAN+rVV10's in the surface before the step, the path's start, the saddle and the path's end.", "In rev-vdW-DF2 the atoms' moments differ much from r²SCAN+rVV10's in the surface before the step, the path's start, the saddle and the path's end.", "In RPBE the atoms' moments differ much from r²SCAN+rVV10's in the surface before the step, the path's start, the saddle and the path's end."], "states": [{"state": "the saddle", "is": "a saddle", "energy_eV": 1.23, "lengths_Å": {"H171–N137": 1.33, "Mo132–H170": 1.92, "H170–H171": 1.07}, "angles_deg": {"H170–H171–N137": 142, "H171–H170–Mo132": 71}, "imaginary_wavenumber_per_cm": 1551, "bonded_neighbours_Å": {"Mo132": "N137 1.82, N151 1.91, N162 2.04, H171 1.88, H170 1.92, O111 1.97", "N137": "H171 1.33, C134 1.45, Mo132 1.82", "H170": "Mo132 1.92", "H171": "N137 1.33, Mo132 1.88"}, "bader_charges_e": {"Mo132": 2.1, "N137": -1.16, "H170": -0.36, "H171": 0.31, "sum over the atoms from the gas": -0.05}, "moments_muB": {"cell": -5.16, "Mo132": -0.03, "N137": -0.02, "H170": 0.0, "H171": 0.0}, "work_function_eV": 4.42, "dipole_e_Å": 0.74}, {"state": "the path's end", "is": "a minimum", "energy_eV": 0.1, "lengths_Å": {"H171–N137": 1.01, "Mo132–H170": 1.73, "H170–H171": 2.06}, "bonded_neighbours_Å": {"Mo132": "H170 1.73, N151 1.87, N137 1.95, N162 2.02, O111 2.02", "N137": "H171 1.01, C134 1.48, Mo132 1.95", "H170": "Mo132 1.73", "H171": "N137 1.01"}, "bader_charges_e": {"Mo132": 2.05, "N137": -1.15, "H170": -0.38, "H171": 0.39, "sum over the atoms from the gas": 0.01}, "moments_muB": {"cell": -5.25, "Mo132": -0.02, "N137": 0.0, "H170": 0.0, "H171": 0.0}, "work_function_eV": 4.58, "dipole_e_Å": 0.6}]}], "rates": {"about": "Rates are by transition-state theory, from each named method's energies on r²SCAN+rVV10's structures, with a value for each temperature. The spread is the range of the methods' logarithms. rev-vdW-DF2 and optB88-vdW are close kin, so their agreement shows little. Gases are ideal, with their translation, rigid rotation, symmetry number and spin. Calculated vibrations are r²SCAN+rVV10's harmonic ones, of the whole molecule and of the surface's light atoms that it engages. A small imaginary one counts as real, and any under 50 cm⁻¹ is raised to that. Estimated vibrations come from a rule of ours, which turns a gas's rigid motions into soft vibrations and is fitted to calculated ones, so their prefactors are only typical ones. On 919 calculated states, most of them outside that fit, it misses the free energy's thermal part by 12% on average (about 13-fold in a rate at 280 °C), and by far more with bulky ligands, so it's shifted to match a like calculated state where there is one. Where H₂ meets a precursor's fragment, the estimate for a top or an added product is instead the median of the like calculated ones, which misses those by 7% on average. Every site is taken to cover 0.2 nm², to match the calculated one, to ignore its neighbours and to trap each molecule that strikes it while it's empty. Desorption follows from that by detailed balance. “At once” marks a constant over kT/h, about 10¹³ s⁻¹, where this theory fails and no spread is given. A reaction's rate is how fast an unreacted site is converted for good, if that were its only reaction. A product can fall back until its by-product leaves, or until a further step uses it up, which is assumed to take a second. Only the time that a site spends unreacted is counted, so a rate can exceed that step's. The rate includes the wait for a molecule, so it can't exceed the collisions, and methods that all reach that limit may still differ on the barrier. Tunnelling, other conformers and a weakly bound molecule's free gliding are left out, so the spread isn't the whole error. These are single steps on an ideal face, and not rates of growth.", "celsius": [150, 250, 350, 450], "gas_pressure_Pa": 10, "log10_collisions_with_a_site_per_second": [5.3, 5.2, 5.2, 5.1], "the_whole_molecule": {"vibrations": "calculated", "entropy_of_adsorption_J_per_mol_K_at_250_C_and_1_bar": -71, "desorption": {"log10_rate_constant_per_second": {"r²SCAN+rVV10": ["at once", "at once", 13.0, 13.0], "rev-vdW-DF2": ["at once", "at once", 13.1, 13.0], "optB88-vdW": ["at once", 13.0, 12.9, 12.9], "spread": [null, null, 0.2, 0.1]}}, "log10_share_of_sites_taken_if_it_did_not_react": {"r²SCAN+rVV10": [-7.9, -7.9, -7.9, -7.8], "rev-vdW-DF2": [-8.0, -8.0, -7.9, -7.9], "optB88-vdW": [-7.8, -7.8, -7.7, -7.7], "spread": [0.2, 0.2, 0.2, 0.2]}}, "reactions": [{"equation": "Mo(NtBu)₂(NMe₂)* + H₂ → MoH(NtBu)₂* + HNMe₂", "vibrations": "calculated", "over_its_transition_state_from_the_bound_molecule": {"log10_prefactor_per_second_at_250_C": 10.4, "arrhenius_activation_energy_eV_at_250_C": {"r²SCAN+rVV10": 1.33, "rev-vdW-DF2": 1.33, "optB88-vdW": 1.36}, "log10_rate_constant_per_second": {"r²SCAN+rVV10": [-5.5, -2.5, -0.4, 1.1], "rev-vdW-DF2": [-5.5, -2.4, -0.4, 1.1], "optB88-vdW": [-5.9, -2.8, -0.7, 0.8], "spread": [0.4, 0.4, 0.3, 0.3]}}, "log10_reverse_rate_constant_per_second": {"r²SCAN+rVV10": [2.7, 4.7, 6.0, 7.0], "rev-vdW-DF2": [3.5, 5.4, 6.6, 7.5], "optB88-vdW": [2.8, 4.7, 6.1, 7.1], "spread": [0.8, 0.7, 0.6, 0.5]}, "desorption_of_its_by_product": {"log10_prefactor_per_second_at_250_C": 18.1, "arrhenius_activation_energy_eV_at_250_C": {"r²SCAN+rVV10": 1.22, "rev-vdW-DF2": 1.05, "optB88-vdW": 1.2}, "log10_rate_constant_per_second": {"r²SCAN+rVV10": [3.5, 6.3, 8.2, 9.6], "rev-vdW-DF2": [5.6, 8.0, 9.6, 10.8], "optB88-vdW": [3.8, 6.6, 8.4, 9.7], "spread": [2.1, 1.7, 1.4, 1.2]}}, "log10_chance_that_a_colliding_molecule_reacts_before_it_leaves": {"r²SCAN+rVV10": [-18.8, -15.6, -13.4, -11.9], "rev-vdW-DF2": [-18.7, -15.6, -13.5, -11.9], "optB88-vdW": [-18.9, -15.8, -13.6, -12.0], "spread": [0.2, 0.2, 0.2, 0.1]}, "log10_rate_per_site_per_second_if_it_were_the_only_reaction": {"r²SCAN+rVV10": [-13.5, -10.4, -8.3, -6.8], "rev-vdW-DF2": [-13.5, -10.4, -8.3, -6.8], "optB88-vdW": [-13.7, -10.5, -8.4, -6.9], "spread": [0.2, 0.1, 0.1, 0.1]}}, {"equation": "Mo(NtBu)₂(NMe₂)* + H₂ → MoH(NtBu)(NHtBu)(NMe₂)*", "note": "By r²SCAN+rVV10 at 150 °C its product mostly falls back, so its rate rests on the assumed further step, and would be higher if that is quicker.", "vibrations": "calculated and estimated", "over_its_transition_state_from_the_bound_molecule": {"log10_prefactor_per_second_at_250_C": 10.2, "arrhenius_activation_energy_eV_at_250_C": {"r²SCAN+rVV10": 1.24, "rev-vdW-DF2": 1.29, "optB88-vdW": 1.36}, "log10_rate_constant_per_second": {"r²SCAN+rVV10": [-4.6, -1.8, 0.1, 1.5], "rev-vdW-DF2": [-5.2, -2.2, -0.2, 1.2], "optB88-vdW": [-6.0, -2.9, -0.8, 0.7], "spread": [1.4, 1.1, 0.9, 0.8]}}, "log10_reverse_rate_constant_per_second": {"r²SCAN+rVV10": [0.9, 3.2, 4.8, 5.9], "rev-vdW-DF2": [1.9, 4.0, 5.5, 6.5], "optB88-vdW": [1.2, 3.5, 5.0, 6.1], "spread": [1.0, 0.8, 0.7, 0.6]}, "log10_rate_of_first_reaching_its_product_per_site_per_second": {"r²SCAN+rVV10": [-12.5, -9.7, -7.7, -6.3], "rev-vdW-DF2": [-13.2, -10.2, -8.1, -6.7], "optB88-vdW": [-13.7, -10.6, -8.5, -7.0], "spread": [1.2, 0.9, 0.8, 0.7]}, "log10_rate_per_site_per_second_if_it_were_the_only_reaction": {"r²SCAN+rVV10": [-13.5, -12.9, -12.5, -12.3], "rev-vdW-DF2": [-15.1, -14.2, -13.6, -13.2], "optB88-vdW": [-15.0, -14.1, -13.6, -13.1], "spread": [1.6, 1.3, 1.1, 0.9]}}]}, "notes_on_the_results": {"doubts": ["This is one patch of 1.6 nm², whose sites differ from each other and from other patches', and it has many forms of much the same energy. Its thickness and oxygen content were set, and not calculated. In r²SCAN+rVV10 some of its Ru have weak moments, which weren't checked against a measurement."]}, "run_times": ["a run of the DFT code that needed more memory, 18 runs (161 to 171 atoms): 1,138 to 2,930 s each on 16 vCPUs (AMD EPYC, Intel Xeon).", "r²SCAN+rVV10 relaxation, with the learned potential PET-MAD choosing the steps, 9 runs (161 to 171 atoms): 746 to 1,622 s each on 32 vCPUs (AMD EPYC, Intel Xeon).", "r²SCAN+rVV10 single point, with a search for lower electronic states, 15 runs (161 to 171 atoms): 947 to 2,531 s each on 16 vCPUs (AMD EPYC, Intel Xeon).", "r²SCAN+rVV10 relaxation of a molecule in the DFT code, with the learned potential PET-MAD choosing the steps, 2 runs (2 to 10 atoms): 13 to 29 s each on 8 vCPUs (AMD EPYC, Intel Xeon).", "r²SCAN+rVV10 single point of a molecule in the DFT code, with a search for lower electronic states, 2 runs (2 to 10 atoms): 18 to 36 s each on 8 vCPUs (AMD EPYC, Intel Xeon).", "search for the step's paths with the learned potential PET-MAD and D3(BJ), 2 runs (171 atoms): 3,616 to 3,653 s each on 16 vCPUs (AMD EPYC).", "r²SCAN+rVV10 search for saddles and their ends in the DFT code, with the learned potential PET-MAD choosing the steps, 2 runs (171 atoms): 3,280 to 4,652 s each on 32 vCPUs (AMD EPYC, Intel Xeon).", "anneals by molecular dynamics, and relaxations with a learned potential, and not DFT, 2 runs (161 to 171 atoms): 73 to 80 s each on one shared H100.", "rev-vdW-DF2 single point of a molecule in the DFT code, with a search for lower electronic states, 2 runs (2 to 10 atoms): 10 to 17 s each on 8 vCPUs (AMD EPYC).", "optB88-vdW single point of a molecule in the DFT code, with a search for lower electronic states, 2 runs (2 to 10 atoms): 10 to 17 s each on 8 vCPUs (AMD EPYC).", "RPBE single point of a molecule in the DFT code, with a search for lower electronic states, 2 runs (2 to 10 atoms): 6 to 10 s each on 8 vCPUs (AMD EPYC).", "rev-vdW-DF2 single point, with a search for lower electronic states, 2 runs (169 atoms): 730 to 797 s each on 16 vCPUs (AMD EPYC).", "optB88-vdW single point, with a search for lower electronic states, 2 runs (169 atoms): 908 to 1,076 s each on 16 vCPUs (AMD EPYC).", "RPBE single point, with a search for lower electronic states, 2 runs (169 atoms): 743 to 793 s each on 16 vCPUs (AMD EPYC).", "rev-vdW-DF2 single points on 4 structures in the DFT code, with a search for lower electronic states (171 atoms): 2,397 s on 16 vCPUs (AMD EPYC).", "optB88-vdW single points on 4 structures in the DFT code, with a search for lower electronic states (171 atoms): 2,467 s on 16 vCPUs (AMD EPYC).", "RPBE single points on 4 structures in the DFT code, with a search for lower electronic states (171 atoms): 2,377 s on 16 vCPUs (AMD EPYC).", "rev-vdW-DF2 single points on 3 structures in the DFT code, with a search for lower electronic states (171 atoms): 3,584 s on 16 vCPUs (Intel Xeon).", "optB88-vdW single points on 3 structures in the DFT code, with a search for lower electronic states (171 atoms): 2,866 s on 16 vCPUs (AMD EPYC).", "RPBE single points on 3 structures in the DFT code, with a search for lower electronic states (171 atoms): 3,415 s on 16 vCPUs (Intel Xeon).", "r²SCAN+rVV10 force constants by finite differences in the DFT code, 7 runs (161 to 171 atoms): 1,122 to 6,937 s each on 32 vCPUs (AMD EPYC, Intel Xeon).", "r²SCAN+rVV10 force constants by finite differences in the DFT code, 2 runs (2 to 10 atoms): 25 to 196 s each on 8 vCPUs (AMD EPYC)."]}